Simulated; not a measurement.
{"capacitor": "A film of wurtzite Zn₀.₆₇Mg₀.₃₃O (0001), 8 cation planes thick, at the polar bulk's lattice, between N-ended TiN(111) electrodes", "model": "It's a periodic stack at 0 K, which starts as one domain with abrupt, coherent interfaces, though the search may move their outermost anions. One slab of the electrode joins the film's top to the next image's bottom, which shorts the capacitor. The cell's area is 27.2 Å², each plane has 3 of the film's cations, and the electrodes are strained onto it. The alloy is one ordered arrangement, with the same composition in every layer, and its rarer cations in zigzag chains of neighbours across the film, so its gap can differ from a random alloy's. Unless a change is named, the film starts stoichiometric, in whole bilayers. Polarisation is counted from the flat, layered form's, so it points to the metal-polar face.", "method": "Plane-wave PAW DFT in VASP 6.6.1 at 520 eV, with 6 irreducible k-points, Gaussian smearing of 0.15 eV and no spin. For each face the learned potential PET-MAD proposed structures, from a basin-hopping search of the registry and the outermost atoms' places, at one orientation of the electrode. Where it found several low ones, they were ranked by three DFT steps each, in a film of 6 cation planes whose middle was held as in the bulk. The whole stack's atoms and its third cell vector were then relaxed in r²SCAN+rVV10, with PET-MAD proposing the steps. Every other method is a single point on that structure. A barrier is the distance from the Fermi level to the film's band edge, extrapolated to its outermost cations along the straight line of the electrostatic potential at its middle's atoms, whose slope is the field. In a polar (001) fluorite that line is fitted with a tail from each face, which falls to 31% a plane, so its field is the one that the middle would have without the faces' distortions. r²SCAN+rVV10's edges are those of a crystal that repeats the film's middle, on a Γ-centred mesh and without spin–orbit coupling. Each other method's edges are those, moved by its difference from r²SCAN+rVV10 in the bulk. r²SCAN+rVV10, PBEsol, LDA and RPBE, whose gaps are too small, are each self-consistent in the whole stack. The values with HSE06's edges keep r²SCAN+rVV10's potential and Fermi level in the stack. The polarisation is the Berry phase of the crystal that repeats the middle, and the displacement field adds the electrons' response to the film's field, by PBEsol's optical permittivity. A layer's offset is null where it lacks a fifth or more of the bulk's anions. A contact is a pair within 1.2 times the sum of its covalent radii, and isn't a bond where anions lie between two metals.", "known_errors": "These ideal interfaces miss our marks against measured ones, which are rough, oxidised and full of defects. Our 52 barriers with HSE06's edges are a mean of 0.6 eV (28%) off, counting three that we couldn't calculate as wholly wrong, and their changes between electrodes 0.47 eV (94%), with 71% of signs right. In GaN the Fermi level always came out too near the valence band, by up to 1.2 eV. In our own tests, HSE06 in the whole stack differed from its edges alone by a mean of 0.15 eV, and by up to 0.7 (25%). An electrode twice as thick moved two stacks' barriers by up to 0.07 eV (3%), and Quantum ESPRESSO matched VASP's PBEsol barriers to a mean of 0.01 eV (under 1%). The barriers' changes on switching also miss our mark. Eight are a mean of 0.7 eV (130%) from measured ones, which is worse than guessing no change. SrRuO₃'s screening length on BaTiO₃ is 2.1 and 3.4 times two measured ones. An electrode twice as thick moved two stacks' changes by 0.05 eV (14 and 10%). Faces of nearly the same energy can have very different barriers, and the search can miss a lower one. Between HfO₂, Hf₀.₅Zr₀.₅O₂ and ZrO₂ on one electrode, beyond the usual shift between those films, 30% of the barriers differed by over 0.25 eV (14% of their mean), and the worst by 2.5 eV, which can reverse the change on switching. So such a difference may come from the face that was found, and not from the film or electrode.", "numerical_checks": "The relaxation took 8 DFT points, and left a largest force of 0.032 eV/Å. A single point with spin ended with no moment over 0.05 µB. A finer k-mesh moves PBEsol's barriers by up to 0.009 eV (0.6% of its gap), and the voltage across the film from 0.692 to 0.695 V (by 1%).", "doubts": ["The electrode is strained by up to 6.1%.", "Some of these results are doubtful; see the notes after them."], "the_film's_bulk": {"lattice": "stress-free", "atoms_in_its_cell": 12, "that_cell's_r²SCAN+rVV10_edges_A": [5.607, 5.609, 5.167], "angles_deg": [90.0, 90.0, 120.0], "gaps_eV": {"r²SCAN+rVV10": 2.15, "PBEsol": 1.62, "LDA": 1.66, "RPBE": 1.83, "HSE06": 3.45}, "the_polar_phase's_r²SCAN+rVV10_polarisation_across_the_film_uC_per_cm2": 82.8, "its_PBEsol_optical_permittivity": 4.1}, "the_electrodes": {"crystal": "rock-salt TiN", "face": "N-ended TiN(111)", "r²SCAN+rVV10_bulk_a_b_c_A": [4.222, 4.222, 4.222], "principal_strains_to_fit_the_film_percent": [-6.1, -6.1], "atomic_planes": 11, "atoms_in_its_first_plane": {"N": 4}}, "on_switching": {"about": "The downward state is the upward one inverted. Each polarity has its own lowest interfaces, so these include any change in their bonding or registry, which a real electrode may not follow. The effective screening length is ε₀ times the barrier's change over the displacement field's, and is negative where that bonding outweighs the imperfect screening.", "either_electrode": {"electron_barrier_with_the_polarisation_pointing_away_less_towards_it_eV": {"r²SCAN+rVV10": -0.84, "PBEsol": -0.69, "LDA": -0.67, "RPBE": -0.72, "the_methods_agree_in_sign": "yes", "PBEsol_on_a_finer_k-mesh": -0.7}, "r²SCAN+rVV10_effective_screening_length_A": -0.043}}, "polarised_upwards": {"outcome": "It stays polar, with 102% of the bulk's polarisation across its middle.", "between_the_outermost_cation_planes_A": 18.17, "barriers_at_the_bottom_and_top_eV": {"HSE06's edges on r²SCAN+rVV10's line-up": {"for_electrons": [0.64, 1.48], "for_holes": [2.8, 1.96]}, "r²SCAN+rVV10": {"for_electrons": [0.25, 1.09], "for_holes": [1.88, 1.04]}, "PBEsol": {"for_electrons": [-0.02, 0.67], "for_holes": [1.63, 0.94]}, "LDA": {"for_electrons": [0.01, 0.68], "for_holes": [1.64, 0.96]}, "RPBE": {"for_electrons": [0.15, 0.88], "for_holes": [1.67, 0.94]}, "PBEsol_on_a_finer_k-mesh": {"for_electrons": [-0.02, 0.68], "for_holes": [1.63, 0.93]}}, "upward_field_in_the_film_MV_per_cm": {"r²SCAN+rVV10": 4.6, "PBEsol": 3.8, "LDA": 3.7, "RPBE": 4.0}, "r²SCAN+rVV10_in_the_middle": {"upward_polarisation_of_its_structure_at_no_field_uC_per_cm2": 84.8, "upward_displacement_field_uC_per_cm2": 86.5, "strain_across_the_film_percent": 0.3}, "r²SCAN+rVV10_cation_planes_from_the_bottom": {"height_A": [0.0, 2.58, 5.17, 7.76, 10.35, 12.94, 15.53, 18.17], "cations'_offset_above_their_layer's_anions_A": [0.59, 0.62, 0.62, 0.62, 0.62, 0.62, 0.62, 0.67], "that_offset_in_the_bulk_A": [0.61, 0.61, 0.61, 0.61, 0.61, 0.61, 0.61, 0.61], "states_at_the_Fermi_level_per_eV_and_cation": [0.0028, 0.0002, 3.2e-05, 6.6e-06, 9.1e-06, 6.3e-05, 0.00065, 0.0042], "cations'_mean_Bader_charge_e": [1.4, 1.41, 1.41, 1.41, 1.41, 1.41, 1.41, 1.42]}, "r²SCAN+rVV10_interfaces": {"bottom": {"outermost_cations_to_the_electrode's_first_plane_A": 3.07, "that_plane's_buckling_A": 0.41, "outermost_non-metals'_heights_beyond_those_cations_A": {"O": [0.51, 0.61, 0.65]}, "contacts_from_the_film_to_the_electrode": [{"pair": "O–Ti", "per_nm2": 11.0, "shortest_and_mean_A": [2.0, 2.13]}, {"pair": "Zn–Ti", "per_nm2": 7.3, "shortest_and_mean_A": [2.76, 2.79]}, {"pair": "Mg–Ti", "per_nm2": 3.7, "shortest_and_mean_A": [2.91, 2.91]}], "Bader_charge_of_the_electrode's_nearer_half_e_per_nm2": 3.29, "outermost_non-metals'_mean_Bader_charges_e": {"O": -1.36}, "search": "PET-MAD relaxed 192 structures, and DFT tried 3. In J/m² over the chosen one they had 0.05, 0.11, 0.00 in r²SCAN+rVV10, roughly, and -0.11, -0.01, 0.00 on PET-MAD."}, "top": {"outermost_cations_to_the_electrode's_first_plane_A": 1.92, "that_plane's_buckling_A": 0.05, "outermost_non-metals'_heights_beyond_those_cations_A": {"O": [-0.67, -0.67, -0.66]}, "contacts_from_the_film_to_the_electrode": [{"pair": "Zn–N", "per_nm2": 7.3, "shortest_and_mean_A": [2.06, 2.14]}, {"pair": "Mg–N", "per_nm2": 7.3, "shortest_and_mean_A": [2.29, 2.31]}, {"pair": "Zn–Ti", "per_nm2": 11.0, "shortest_and_mean_A": [2.98, 3.2]}, {"pair": "Mg–Ti", "per_nm2": 11.0, "shortest_and_mean_A": [3.05, 3.27]}], "Bader_charge_of_the_electrode's_nearer_half_e_per_nm2": -4.33, "outermost_non-metals'_mean_Bader_charges_e": {"O": -1.38}, "search": "PET-MAD relaxed 192 structures, and DFT tried 2. In J/m² over the chosen one they had 0.00, 0.00 in r²SCAN+rVV10, roughly, and 0.00, 0.00 on PET-MAD."}}, "r²SCAN+rVV10_structure": {"formula": "O24Mg8Zn16N24Ti20", "cell_A": [[5.607, 0.0, 0.0], [-2.804, 4.858, 0.0], [0.524, 0.486, 35.592]], "only_these_atoms_are_printed": "those from 0.7 Å inside the outermost cations' planes to 3.7 Å outside", "atoms_x_y_z_A": "N 0.80 0.10 -3.26; N -0.10 2.97 -3.12; N 2.89 1.89 -3.06; N 2.52 4.76 -2.85; Ti -1.75 3.14 -1.93; O 4.56 1.78 -0.65; O -1.06 4.64 -0.61; O 2.07 3.20 -0.51; Zn 2.67 1.42 -0.03; Mg 5.49 0.12 0.01; Zn 0.21 3.21 0.02; O 2.80 4.81 17.49; O -0.01 3.21 17.49; O 2.79 1.53 17.50; Zn 1.87 3.18 18.08; Zn 4.66 1.58 18.14; Mg -0.94 4.79 18.28; N -0.90 2.66 20.07; N 1.91 2.70 20.08; N 3.30 0.26 20.08; N 0.54 0.27 20.11; Ti 0.50 3.49 21.06; Ti 3.32 3.50 21.07; Ti 4.72 1.06 21.07; Ti 1.92 1.08 21.11"}}, "notes_on_the_results": {"doubts": ["In this stack, the bottom electrode's planes 1 and 2, counted from the film, rearranged, with atoms up to 1.3 Å (rms) from its crystal's sites.", "In this stack, in r²SCAN+rVV10 a band edge at a face is within 0.3 eV of the Fermi level or past it, so carriers may spill into the film and screen it more than they would with the true gap."]}, "run_times": ["r²SCAN+rVV10 relaxation of the film's bulk crystal in VASP (12 atoms): 1,563 s on 32 vCPUs (AMD EPYC).", "r²SCAN+rVV10, PBEsol, LDA, RPBE, TASK band edges of the film's bulk crystal in VASP (12 atoms): 233 s on 32 vCPUs (AMD EPYC).", "HSE06 band edges of the film's bulk crystal in VASP (12 atoms): 1,247 s on 32 vCPUs (AMD EPYC).", "r²SCAN+rVV10 Berry phases and PBEsol optical permittivity of the film's bulk crystal in VASP (12 atoms): 594 s on 32 vCPUs (AMD EPYC).", "r²SCAN+rVV10 relaxation of an electrode's bulk crystal in VASP (8 atoms): 752 s on 16 vCPUs (AMD EPYC).", "search for an interface's structure with the learned potential PET-MAD, 2 runs (68 atoms): 299 to 325 s each on 32 vCPUs (AMD EPYC, Intel Xeon).", "first relaxation of a capacitor with the learned potential PET-MAD, 5 runs (80 to 92 atoms): 21 to 22 s each on 8 vCPUs (AMD EPYC, Intel Xeon).", "r²SCAN+rVV10 relaxation of a capacitor in VASP, with steps from PET-MAD, 5 runs (80 to 92 atoms): 2,177 to 3,577 s each on 32 vCPUs (AMD EPYC, Intel Xeon).", "r²SCAN+rVV10 single point of a capacitor in VASP, with Bader charges by critic2 (92 atoms): 1,410 s on 32 vCPUs (AMD EPYC).", "PBEsol, LDA, RPBE single points of a capacitor in VASP (92 atoms): 1,155 s on 32 vCPUs (AMD EPYC).", "PBEsol single point of a capacitor in VASP (92 atoms): 1,179 s on 32 vCPUs (Intel Xeon).", "r²SCAN+rVV10 single point of a capacitor with spin in VASP (92 atoms): 2,459 s on 32 vCPUs (Intel Xeon).", "r²SCAN+rVV10 band edges and Berry phase of a crystal that repeats the film's middle in VASP (12 atoms): 77 s on 32 vCPUs (AMD EPYC)."]}